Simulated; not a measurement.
{"material": "amorphous Si₆₁H₃₄C₅ at 2.059 g/cm³", "family": "covalent amorphous films", "design": {"base": "Si", "second": "H", "second_percent": 34, "third": "C", "third_percent": 5, "fourth": null, "fourth_percent": 0, "packing": 95}, "nominal_atomic_percent": {"C": 5.0, "H": 34.0, "Si": 61.0}, "method": "One cell of this glass, which learned potentials quenched from the melt and DFT then relaxed. One cell's values scatter about the glass's. Springs hindered gas molecules from forming while it was hot, and where there is Si they also hinder any O from bonding to C or H. The density is an input. So fast a quench leaves far more dangling bonds than a real film has, and the composition may really crystallise or unmix. VASP then calculated the cells in r²SCAN+rVV10 at one k-point, without spin. A cell counts as relaxed if no force is over 0.15 eV/Å. A learned potential proposes how the ions follow a strain or a field, and directions in which it slides are pinned. That can leave one cell's modulus a fifth too high. The moduli are Voigt's averages, an upper bound. Neighbours are counted within 0.4 Å of the sum of their covalent radii but not across four-membered rings, and their means are over the atoms other than hydrogen. The mean bond length averages each kind of bond's median, and leaves out bonds to hydrogen. The formation energy is from the elements' crystals and molecules, whose runs had their own cutoff and k-meshes, with no correction. The electrons' responses are plain r²SCAN's. The spectrum is of independent electrons on a finer mesh, with the empty bands raised by HSE06's shift. The index is at 633 nm, from ε∞ in a finite field, with that spectrum's dispersion. A defect's absorption can pull a cell's index below √ε∞.", "check_against_measurements": {"summary": "Against measurements on deposited films, at their measured densities, this method's mean error, and its root-mean-square error in a change, were: Young's modulus 15% high and 31% (9 cases, and 4 with no value); index 31% high and 76% (10 cases, and 7 with no value); dielectric constant κ 4% low and 23% (13 cases, and 1 with no value). Over amorphous materials of all sorts, they were 1% high and 2% for 50 bond lengths, and 1% high and 13% for 53 coordination numbers. The index did no better than predicting no change. No formation energy or thermal conductivity was compared.", "properties": {"Young's modulus": {"bar": "missed, with an error in a change of 31%, against a bar of 22% and 143% for predicting no change", "least_change_taken_as_resolved": "37%"}, "dielectric constant κ": {"bar": "missed, with an error in a change of 23%, against a bar of 15% and 40% for predicting no change", "least_change_taken_as_resolved": "27%"}, "mean bond length": {"bar": "missed, with an error in a change of 2.7% among films, against a bar of 2% and 22% for predicting no change", "least_change_taken_as_resolved": "4%"}, "mean coordination number": {"bar": "missed, with an error in a change of 13% (15% among films), against a bar of 10% and 69% for predicting no change", "least_change_taken_as_resolved": "17%"}}, "failed": {"refractive index": "an error in a change of 76%, against a bar of 3.5% and 18% for predicting no change"}}, "caution": "Some of these results are doubtful; see the notes after them.", "atoms_in_the_cell": {"C": 6, "H": 44, "Si": 79}, "density_g_per_cm3": 2.059, "youngs_modulus_gpa": 81.03, "mean_coordination": 4.0, "mean_bond_length_angstrom": 2.328, "formation_energy_ev_per_atom": 0.147, "pressure_gpa": 2.643, "bulk_modulus_gpa": 56.581, "shear_modulus_gpa": 32.121, "hse06_gap_between_levels_at_gamma_ev": 0.472, "failures": ["It gave no response to a field. Its ε∞ was very uneven or far too large, as a level in the gap can make it, and is left out."], "structure_from_the_learned_potential": {"cubic_cell_side_angstrom": 12.349, "positions_angstrom": {"C": [[11.887, 7.159, 3.667], [9.17, 6.948, 10.231], [11.692, 8.286, 2.683], [11.395, 7.273, 7.164], [0.189, 8.26, 7.077], [1.397, 6.051, 11.538]], "H": [[10.353, 9.18, 8.525], [12.199, 9.177, 3.041], [12.098, 8.05, 1.705], [9.384, 5.066, 12.04], [8.318, 6.345, 10.528], [1.558, 5.357, 3.202], [10.477, 7.679, 6.742], [10.027, 6.306, 10.051], [0.439, 8.487, 6.043], [11.333, 7.338, 4.583], [11.634, 6.367, 6.611], [8.192, 6.932, 6.976], [1.592, 10.046, 4.591], [1.913, 5.184, 11.925], [1.702, 7.514, 1.903], [9.397, 7.631, 11.043], [1.27, 6.767, 12.343], [0.841, 5.754, 8.448], [9.321, 7.7, 3.705], [10.635, 9.284, 5.135], [10.647, 8.548, 2.529], [9.598, 2.181, 7.504], [1.976, 6.495, 10.733], [8.543, 9.153, 6.734], [11.617, 3.635, 2.646], [1.002, 4.257, 4.961], [1.006, 3.233, 11.044], [11.106, 4.45, 10.338], [11.184, 6.986, 8.192], [10.057, 6.671, 1.33], [0.587, 7.04, 3.939], [10.698, 5.284, 4.962], [11.55, 6.203, 3.269], [8.928, 7.498, 9.329], [7.149, 8.738, 8.932], [7.416, 6.619, 0.464], [11.448, 7.753, 12.043], [2.518, 8.266, 5.889], [3.435, 6.863, 8.75], [1.087, 7.864, 7.551], [7.023, 6.455, 8.651], [0.474, 7.936, 10.066], [12.306, 9.207, 7.566], [0.425, 5.751, 11.154]], "Si": [[5.064, 0.914, 9.175], [4.81, 10.882, 6.271], [8.759, 0.515, 10.927], [11.808, 1.808, 0.333], [6.34, 8.476, 2.669], [8.513, 9.648, 0.463], [11.679, 11.839, 9.204], [2.887, 8.362, 2.168], [10.309, 10.722, 5.014], [6.944, 11.282, 0.986], [11.228, 3.294, 7.446], [3.829, 7.602, 5.667], [7.977, 3.644, 9.759], [6.87, 8.017, 0.413], [0.967, 11.258, 1.795], [7.996, 11.132, 4.797], [7.262, 5.299, 4.016], [1.894, 0.57, 7.096], [4.894, 2.296, 1.939], [4.477, 7.432, 3.47], [4.945, 5.191, 3.685], [3.935, 5.309, 5.901], [7.079, 10.22, 9.055], [4.025, 4.437, 1.612], [2.651, 10.745, 6.939], [8.176, 0.855, 0.771], [1.785, 3.161, 9.776], [5.043, 11.043, 9.879], [10.606, 9.897, 9.798], [5.05, 2.179, 7.214], [1.286, 10.145, 12.077], [7.015, 11.403, 6.969], [4.878, 2.369, 10.98], [11.967, 4.006, 1.224], [8.324, 1.077, 4.725], [6.988, 2.346, 5.995], [9.964, 5.223, 1.04], [7.894, 7.521, 4.044], [3.49, 9.307, 0.135], [3.81, 4.215, 10.06], [6.595, 3.856, 11.669], [9.968, 2.485, 3.784], [3.796, 1.368, 3.796], [0.883, 4.334, 8.006], [4.839, 4.384, 7.924], [3.052, 10.054, 9.084], [4.354, 11.424, 4.011], [10.335, 3.401, 9.611], [5.394, 8.633, 6.976], [12.14, 1.417, 4.173], [4.767, 5.399, 11.852], [12.13, 1.314, 6.488], [4.906, 7.735, 11.395], [7.116, 2.807, 1.322], [2.027, 4.066, 6.019], [1.763, 4.297, 2.19], [6.378, 10.739, 3.121], [4.282, 8.06, 9.076], [3.189, 2.046, 5.898], [12.083, 8.698, 11.099], [7.02, 5.051, 8.192], [10.223, 0.915, 1.89], [7.429, 1.442, 9.274], [10.088, 4.103, 5.607], [2.4, 10.282, 3.348], [1.565, 0.994, 0.989], [8.603, 4.056, 2.573], [10.895, 1.324, 10.545], [7.862, 4.464, 6.095], [8.616, 0.943, 7.261], [4.844, 11.258, 12.233], [7.605, 8.099, 6.286], [1.476, 11.445, 10.132], [10.637, 12.013, 7.018], [11.436, 11.752, 3.173], [2.552, 1.004, 9.302], [8.646, 10.583, 10.714], [3.85, 1.02, 0.262], [1.701, 2.1, 3.008]]}}, "structure_relaxed_by_dft": {"cubic_cell_side_angstrom": 12.349, "positions_angstrom": {"C": [[11.89, 7.149, 3.682], [9.144, 6.934, 10.241], [11.696, 8.243, 2.658], [11.382, 7.282, 7.176], [0.176, 8.272, 7.1], [1.495, 6.128, 11.514]], "H": [[10.276, 9.18, 8.486], [12.237, 9.139, 2.966], [12.07, 7.959, 1.674], [9.389, 5.012, 12.008], [8.264, 6.365, 10.537], [1.553, 5.391, 3.188], [10.468, 7.682, 6.724], [9.98, 6.257, 10.059], [0.426, 8.514, 6.064], [11.319, 7.351, 4.589], [11.637, 6.363, 6.641], [8.22, 6.918, 6.961], [1.604, 10.109, 4.57], [2.038, 5.293, 11.946], [1.69, 7.512, 1.93], [9.401, 7.604, 11.061], [1.364, 6.892, 12.28], [0.837, 5.812, 8.455], [9.322, 7.647, 3.706], [10.698, 9.259, 5.107], [10.647, 8.524, 2.527], [8.962, 1.826, 8.1], [2.05, 6.541, 10.671], [8.554, 9.166, 6.728], [11.61, 3.652, 2.617], [0.961, 4.309, 4.992], [0.969, 3.354, 11.074], [11.052, 4.434, 10.224], [11.146, 7.008, 8.209], [10.045, 6.697, 1.256], [0.592, 7.048, 3.977], [10.654, 5.373, 5.01], [11.565, 6.175, 3.303], [8.926, 7.501, 9.338], [7.118, 8.734, 8.94], [7.393, 6.625, 0.485], [11.458, 7.716, 11.981], [2.48, 8.205, 5.921], [3.464, 6.829, 8.739], [1.079, 7.875, 7.573], [7.005, 6.48, 8.662], [0.465, 7.919, 9.986], [12.283, 9.214, 7.602], [0.518, 5.785, 11.169]], "Si": [[4.899, 0.837, 9.065], [4.821, 10.921, 6.299], [8.732, 0.492, 10.994], [11.832, 1.817, 0.267], [6.327, 8.486, 2.674], [8.573, 9.625, 0.513], [11.662, 11.803, 9.193], [2.884, 8.352, 2.173], [10.361, 10.692, 4.957], [6.979, 11.241, 1.025], [11.324, 3.345, 7.4], [3.816, 7.618, 5.676], [7.968, 3.671, 9.758], [6.878, 8.039, 0.414], [1.007, 11.256, 1.754], [8.042, 11.164, 4.828], [7.261, 5.293, 4.036], [1.965, 0.564, 7.073], [4.905, 2.314, 1.948], [4.476, 7.439, 3.486], [4.948, 5.187, 3.673], [3.941, 5.327, 5.883], [7.046, 10.212, 9.103], [4.019, 4.439, 1.587], [2.623, 10.7, 6.898], [8.182, 0.838, 0.839], [1.778, 3.212, 9.833], [5.007, 11.026, 9.92], [10.558, 9.881, 9.764], [5.07, 2.182, 7.194], [1.276, 10.118, 12.049], [7.036, 11.394, 7.04], [4.99, 2.286, 10.983], [11.981, 4.012, 1.189], [8.402, 1.113, 4.684], [7.006, 2.314, 5.959], [9.976, 5.238, 0.999], [7.888, 7.529, 4.056], [3.483, 9.286, 0.141], [3.889, 4.14, 10.078], [6.639, 3.896, 11.7], [10.003, 2.552, 3.752], [3.805, 1.387, 3.793], [0.924, 4.391, 8.033], [4.843, 4.386, 7.912], [3.042, 10.064, 9.068], [4.376, 11.442, 4.034], [10.313, 3.342, 9.517], [5.393, 8.643, 6.982], [12.174, 1.419, 4.131], [4.788, 5.414, 11.851], [12.208, 1.36, 6.449], [4.918, 7.751, 11.397], [7.125, 2.808, 1.346], [2.022, 4.105, 6.017], [1.761, 4.324, 2.181], [6.401, 10.746, 3.167], [4.263, 8.064, 9.069], [3.199, 2.091, 5.884], [12.07, 8.67, 11.03], [7.008, 5.077, 8.191], [10.279, 0.928, 1.865], [7.123, 1.508, 9.651], [10.112, 4.123, 5.589], [2.43, 10.3, 3.329], [1.594, 0.997, 0.927], [8.61, 4.094, 2.558], [10.857, 1.301, 10.505], [7.881, 4.439, 6.118], [8.652, 0.733, 7.108], [4.873, 11.216, 12.274], [7.613, 8.098, 6.3], [1.463, 11.427, 10.114], [10.758, 12.014, 6.946], [11.485, 11.746, 3.13], [2.444, 1.052, 9.306], [8.623, 10.554, 10.747], [3.909, 0.987, 0.28], [1.717, 2.112, 2.952]]}}, "notes_on_the_results": {"known_limit": "A later test found that the cells of amorphous Si₆₁H₃₄C₅ at 2.059 g/cm³ (a packing of 95) have partly unmixed. On average, Si is 96% of the atoms in a cell's richer half and 38% in the other, where a random mix would give about 68% and 54%. The means over the cells may therefore depend on their size, and needn't be a uniform film's. "}, "run_times": ["melt and quenches on learned NEPs in LAMMPS, and an anneal on PET-MAD-S 1.6, 6 runs (129 to 130 atoms): 3,305 to 3,348 s each on 4 vCPUs (Intel Xeon).", "r²SCAN+rVV10 relaxation in VASP, 6 runs (129 to 130 atoms): 515 to 1,838 s each on 16 vCPUs (AMD EPYC, Intel Xeon).", "r²SCAN response to a field in VASP, 4 runs (129 to 130 atoms): 1,172 to 4,075 s each on 16 vCPUs (AMD EPYC, Intel Xeon).", "r²SCAN+rVV10 force constants in VASP, 4 runs (129 to 130 atoms): 828 to 1,260 s each on 16 vCPUs (AMD EPYC).", "r²SCAN+rVV10 elastic constants in VASP, 6 runs (129 to 130 atoms): 975 to 1,448 s each on 16 vCPUs (AMD EPYC, Intel Xeon).", "HSE06 levels in VASP, 4 runs (129 to 130 atoms): 92 to 150 s each on 16 vCPUs (AMD EPYC, Intel Xeon).", "r²SCAN optical spectrum in VASP, 4 runs (129 to 130 atoms): 490 to 722 s each on 16 vCPUs (AMD EPYC)."]}